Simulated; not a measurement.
{"material": "amorphous Al₅₆Si₄₄ oxynitride with 50% N", "nominal_atomic_percent": {"Al": 23.57, "N": 28.96, "O": 28.96, "Si": 18.52}, "how_its_cells_were_made": "The learned potential PET-MAD-S 1.6 cooled 6 melts of about 101 atoms (starting temperature 3800 to 4200 K) at 83 to 92 K/ps, with its pressure corrected to DFT's, to 45% of their starting temperature, and then to 300 K in a few ps. VASP, in r²SCAN+rVV10 without spin, then relaxed each glass's atoms and volume at 0 K. Springs kept the hot anions from pairing. So fast a quench leaves more disorder than a real glass has, and the composition may really crystallise or unmix.", "cell": "Number 3 of 6. One cell's values scatter about the glass's.", "atoms_in_the_cell": {"Al": 25, "N": 29, "O": 30, "Si": 18}, "structure": {"method": "A learned potential's quench, last relaxed in r²SCAN+rVV10 by our DFT code.", "cubic_cell_side_angstrom": 10.387, "positions_angstrom": {"Al": [[2.99, 1.09, 1.65], [4.07, 3.32, 7.91], [8.18, 0.17, 10.27], [2.76, 7.41, 6.81], [7.69, 5.56, 1.14], [1.93, 8.97, 8.93], [7.05, 0.63, 7.38], [1.2, 0.35, 4.33], [3.35, 6.36, 9.7], [5.37, 7.15, 5.77], [9.59, 4.8, 3.67], [10.18, 2.12, 2.11], [6.26, 7.99, 0.43], [3.91, 3.82, 0.18], [1.75, 6.39, 4.22], [1.96, 2.89, 3.7], [3.86, 9.01, 3.65], [3.17, 0.49, 6.23], [8.61, 9.16, 4.85], [4.39, 6.06, 2.27], [9.74, 7.58, 2.37], [8.08, 6.21, 6.08], [0.83, 5.73, 7.51], [9.28, 7.37, 9.67], [7.12, 6.74, 3.31]], "N": [[6.12, 6.68, 1.7], [5.66, 9.72, 3.37], [1.6, 0.07, 10.04], [9.74, 5.96, 8.59], [8.86, 3.4, 7.78], [4.73, 4.84, 3.59], [5.75, 10.3, 8.62], [3.02, 7.33, 2.97], [2.67, 1.92, 7.96], [7.69, 4.41, 10.12], [1.99, 1.87, 5.31], [4.48, 3.55, 6.1], [1.33, 1.27, 2.68], [7.05, 9.52, 0.91], [3.31, 9.11, 7.62], [5.28, 2.69, 9.19], [10.35, 9.61, 5.08], [8.97, 4.73, 5.42], [6.77, 6.63, 4.98], [4.99, 7.45, 9.4], [8.45, 0.74, 8.54], [3.85, 6.26, 5.96], [0.67, 8.75, 1.82], [7.17, 5.62, 7.66], [1.18, 7.01, 5.94], [8.21, 8.3, 3.21], [4.96, 0.84, 5.88], [5.48, 3.63, 1.26], [6.21, 2.53, 3.94]], "O": [[2.33, 4.64, 4.45], [0.39, 3.63, 3.01], [8.97, 7.81, 6.17], [2.7, 9.85, 4.76], [0.17, 6.34, 3.39], [2.54, 7.92, 0.09], [9.6, 9.08, 10.05], [2.6, 2.54, 0.32], [8.8, 2.17, 4.94], [8.52, 2.69, 2.36], [3.7, 4.69, 8.99], [3.44, 5.46, 0.88], [1.35, 4.12, 7.04], [5.95, 8.01, 7.29], [3.64, 2.47, 2.85], [8.12, 5.31, 2.81], [7.22, 9.96, 5.81], [9.1, 6.71, 0.93], [0.15, 1.64, 7.07], [3.17, 9.68, 2.1], [4.35, 0.71, 0.52], [7.48, 7.54, 9.49], [0.59, 8.81, 7.77], [9.6, 0.74, 0.98], [2.18, 6.68, 8.36], [6.93, 1.59, 0.2], [8.02, 0.39, 3.36], [6.95, 2.37, 6.5], [0.3, 2.36, 9.51], [4.72, 8.69, 5.3]], "Si": [[6.42, 6.88, 8.44], [4.86, 8.91, 8.29], [0.17, 8.39, 6.25], [1.48, 2.54, 6.77], [7.82, 2.0, 3.62], [5.44, 1.07, 9.83], [7.15, 9.58, 2.56], [0.27, 9.91, 0.62], [5.09, 3.35, 2.87], [2.3, 8.33, 1.7], [3.91, 4.82, 5.1], [8.43, 4.83, 8.6], [6.51, 3.21, 10.36], [5.57, 2.4, 5.55], [8.48, 3.29, 6.12], [9.57, 1.96, 8.33], [1.82, 1.7, 9.49], [5.73, 9.97, 5.04]]}}, "density": {"method": "The volume that VASP's r²SCAN+rVV10 gave after the learned potential's quench.", "known_error": "It was 4% from the measured density (root mean square) in 45 oxide glasses and dense films.", "g_per_cm3": 3.06}, "thermal_conductivity": {"method": "Calculated by the harmonic theory of Allen and Feldman, in r²SCAN+rVV10 without spin, by our plane-wave PAW DFT code. That relaxed the cell's atoms again at its volume, to 0.003 eV/Å, and found its force constants by perturbation theory, at 500 eV and Γ. They were interpolated to 4×4×4 wavevectors, with the long-ranged forces of the Born charges. A mode's diffusivity sums its couplings to the others by the heat flux, and we gave that sum's delta function a Gaussian's standard deviation of 1.6 meV, which is four spacings of the lower half of the modes. The modes have Bose–Einstein statistics, and the structure is frozen at every temperature. Anharmonicity, the long free paths of sound waves, any electrons' heat and a film's interfaces are left out.", "known_error": "It usually reads low, and it failed its check on films. For about 55 bulk oxide glasses at room temperature, it gave a median 0.8 of the measured value, and 0.65 to 1.1 for eight in ten. About a quarter of those were measured as diffusivities, which we multiplied by our own heat capacities. For 19 oxide and nitride films the median was 0.8 too, but that range was 0.5 to 1.6, and it predicted the changes between one laboratory's films no better than assuming none. In–Zn and In–Ga–Zn oxides read 0.45 to 0.75, and no oxide of Hf or Zr could be checked. Other temperatures are nearly unchecked, and the cold values can be much lower still, as Si₃N₄'s was at 100 K.", "cautions": ["Some of these results are doubtful; see the notes after them."], "at_300_k_w_per_m_k": 1.43, "along_x_y_and_z_at_300_k_w_per_m_k": [1.38, 1.43, 1.47], "by_temperature_w_per_m_k": {"100 K": 0.535, "150 K": 0.859, "200 K": 1.11, "250 K": 1.29, "300 K": 1.43, "400 K": 1.6, "500 K": 1.71, "600 K": 1.78}, "notes_on_the_results": {"cautions": ["In this cell, halving or doubling the Gaussian changes the value at 100 K by 14%."]}}, "dielectric_response": {"method": "Perturbation theory in r²SCAN+rVV10 by our DFT code, on a shifted 2×2×2 mesh, with the ions' part from the harmonic modes at Γ. One soft mode can dominate that part in a cell.", "known_error": "These weren't themselves checked against measurements. In 356 oxide cells both constants were a median 2% above those of a method in VASP, whose static constant erred by about 25% against measured oxides. That one was 1.6 to 1.8 times too high for five of nine films with much La or Zr, and only 0.4 to 0.6 of the four highest measured constants, those of Nb₂O₅, SrTa₂O₆, LaLuO₃ and a bismuth borate.", "electronic_dielectric_constant": 3.43, "static_dielectric_constant": 8.68, "mean_born_charges_e": {"Al": 2.79, "N": -2.29, "O": -1.98, "Si": 3.1}}, "run_times": ["r²SCAN+rVV10 relaxation, perturbation theory with a field and Allen–Feldman sums in our DFT code (102 atoms): 335 s on 16 vCPUs (AMD EPYC)."]}